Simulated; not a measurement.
{"formula": "NiGaSn", "space_group": "F-43m", "property": "phonon-limited electrical resistivity", "method": {"name": "Harmonic phonons and their coupling to the electrons by linear response in PBEsol, with spin–orbit coupling, and then the Boltzmann equation, whose result our own script scales to the converged plasma energy", "program": "dft", "known_error": "In our tests on 16 heavy metals it gave 0.6 to 1.3 times the measured resistivities, and typically 0.85 times."}, "notes": ["The mesh of phonons stands for a supercell 13 Å wide. The electrons' smearing of 0.4 eV, with which the phonons were calculated, can hide a weak charge-density wave. For the sums over the Fermi surface, the phonons and their coupling were interpolated onto a much denser mesh.", "The wire is a square one along an edge of the cubic cell, whose walls scatter every electron diffusely. Wires in other directions may differ: in our two tests on cubic metals, they gave up to 7% more in NiAl, and about twice as much in ReO₃.", "In our tests on 19 superconductors, which were without spin–orbit coupling, λ in PBEsol missed the value inferred from experiment by a factor of 1.4 on average.", "It's in PBEsol since we don't run r²SCAN's linear response with spin–orbit coupling.", "The remaining notes are on the crystal's structure and ground state.", "r²SCAN puts grey tin, the reference for Sn, about 0.1 eV per atom too far below white tin, the metal (against the real difference in Mehl et al., arXiv:2010.07168). So a metal's formation energy can be about 0.1 eV too high for each Sn atom, as our fit to measured intermetallics also finds, with a wide scatter. That changes its energy above the hull only where elemental Sn is a competing phase."], "caution": "Some of these results are doubtful; see the notes after them.", "structure": {"cell": {"a": 5.909}, "sites": [["Ni", "4a", 0, 0, 0], ["Ga", "4c", 0.25, 0.25, 0.25], ["Sn", "4d", 0.75, 0.75, 0.75]], "relaxed_in": "r²SCAN", "starting_structure": "a calculated one from the Open Quantum Materials Database"}, "values": {"resistivity_300K_microohm_cm": 7.6, "resistivity_rise_300K_percent_per_K": 0.36, "resistivity_77K_microohm_cm": 1.3, "resistivity_of_8nm_wire_along_best_of_three_axes_300K_microohm_cm": 18, "current_weighted_mean_free_path_300K_nm": 14, "drude_lifetime_300K_fs": 13, "electronic_thermal_conductivity_by_wiedemann_franz_300K_W_per_m_K": 96, "plasma_energy_eV": 7.1, "root_mean_square_fermi_speed_1e6_m_per_s": 1.0, "states_of_both_spins_at_fermi_level_per_eV_per_atom": 0.33, "electron_phonon_coupling_lambda": 0.34, "transport_electron_phonon_coupling": 0.33, "phonon_energy_below_which_half_of_the_transport_coupling_lies_meV": 16, "phonon_energy_below_which_half_of_the_resistivity_at_77K_lies_meV": 14}, "ground_state": {"method": "r²SCAN", "program": "dft", "energy_above_hull_meV_per_atom": 44, "magnetic_order": "none"}, "notes_on_the_results": {"notes": ["The values aren't for the structure given, but for the one to which it relaxes again in PBEsol without spin–orbit coupling, where its volume is 0.8% smaller.", "In μΩ cm, the resistivity is 1207 times the transport coupling, λ_tr, over the square of the plasma energy in eV, times 0.96 for how fully 300 K excites the phonons, and times 0.99 for the rest: the current favours the states that scatter least, and the bands change within kT of the Fermi level. The rise with temperature and the value at 77 K are by Ziman's formula, which at 77 K lay 10 to 80% above the full Boltzmann equation in our tests.", "The mean free path isn't scaled to the converged plasma energy, and its convergence with the mesh for the Fermi surface wasn't checked. With an eighth of the points on the mesh for the Fermi surface, the resistivity comes out 7% lower, and the wire's differs by 3%. That is usually mostly the coarser mesh's own error, and no error bar. The full mesh's density of states is within 3% of the converged one. The phonons' own mesh wasn't refined. The phonons were calculated directly at none of the wavevectors that would double the primitive cell, so an instability there could be missed."]}, "run_times": {"this_property": ["PBEsol single point (3 atoms, 6×6×6 k-mesh): 3 s on 4 vCPUs (Intel Xeon).", "PBEsol relaxation, 2 runs (3 atoms, 4 steps): 5 s (9×9×9 k-mesh) and 12 s (16×16×16 k-mesh) on 4 vCPUs (Intel Xeon).", "PBEsol+SOC DFPT electron–phonon coupling with its ground state, Boltzmann resistivity and Eliashberg equations (3 atoms, 9×9×9 k-mesh, 3×3×3 q-mesh, 24×24×24 fine k- and q-mesh): 9.0 min on 60 vCPUs (AMD EPYC).", "Together these used 9.1 vCPU-hours."]}}